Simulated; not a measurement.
{"formula": "C7H2N4O4", "space_group": "P2_1/c", "property": "relaxed structure and formation energy", "method": {"name": "r²SCAN+rVV10", "program": "dft", "known_error": "On molecular and organic crystals with hydrogen in our tests, none with a Hubbard U, it put 14 formation energies 0.1 eV per atom below their measured enthalpies, and made volumes 5% too small, on average. Its competing phases and elements may have used any of our builds. Put on one zero, their energies agreed within 0.13 meV per atom in nine of ten, but about one magnetic run in fifty ended in another state."}, "notes": ["The hull is built from a list of measured and predicted phases of these elements, in the same method. Most of those were relaxed by a learned potential and then loosely by DFT, which in a few left the potential's cell as it was.", "The cohesive energy is relative to free atoms, and not to free molecules.", "An organic compound can lie far above the hull and still keep, since its bonds change only over high barriers.", "The groups are judged by their atoms' distances, and leave out bonds to metals.", "A label such as C1 counts that element's sites, in the structure's order.", "The formation energy is relative to graphite, H₂ molecules, O₂ molecules and N₂ molecules.", "Our list of phases has no other structure of this formula, so none was compared."], "caution": "Some of these results are doubtful; see the notes after them.", "values": {"formation_energy_eV_per_atom": 0.124, "energy_above_hull_meV_per_atom": 708, "cohesive_energy_eV_per_atom": 5.12, "band_gap_eV": 1.56, "gap_is_direct": false, "least_direct_gap_eV": 1.59, "density_g_per_cm3": 1.79, "volume_Å3_per_atom": 11.24, "magnetic_order": "none", "covalent_groups_of_non_metals_per_formula_unit": {"C7H2N4O4": 1}, "dimensions_of_bonding": 0, "is_polar": false, "nearest_neighbours_Å": {"C–H": 1.08, "C–N": 1.16, "O–N": 1.21, "C–C": 1.37}, "neighbours": {"C1": "1 N at 1.16 Å and 1 C at 1.42 Å (N–C–C 178°)", "C2 and C5": "1 H at 1.08 Å and 2 C at 1.37 to 1.43 Å (C–C–C 116 to 121°)", "C3": "3 C (1 at 1.38, 1 at 1.42 and 1 at 1.43 Å)", "C4, C6 and C7": "2 C at 1.37 to 1.42 Å and 1 N at 1.32 to 1.44 Å", "H1 and H2": "1 C at 1.08 Å", "O1, O2 and O3": "1 N at 1.21 to 1.23 Å", "O4": "2 N at 1.36 and 1.44 Å (110° apart)", "N1": "1 C at 1.16 Å", "N2": "2 O at 1.23 Å (124° apart) and 1 C at 1.44 Å", "N3": "1 C at 1.32 Å and 1 O at 1.36 Å (C–N–O 106°)", "N4": "2 O at 1.21 and 1.44 Å and 1 C at 1.35 Å"}, "lowest_mixture_of_other_formulas": [{"formula": "C3H3O3N3", "space_group": "C2/c", "share_of_atoms": 0.471, "formation_energy_eV_per_atom": -0.711, "structure_is_from": "the Materials Project"}, {"formula": "C", "share_of_atoms": 0.235}, {"formula": "CO2", "space_group": "Pa-3", "share_of_atoms": 0.176, "formation_energy_eV_per_atom": -1.384, "structure_is_from": "the Materials Project"}, {"formula": "N2", "space_group": "P4_2/mnm", "share_of_atoms": 0.118, "formation_energy_eV_per_atom": -0.047, "structure_is_from": "the Materials Project"}], "energy_above_that_mixture_meV_per_atom": 708}, "structure": {"cell": {"a": 9.775, "b": 8.107, "c": 10.498, "beta": 113.23}, "sites": [["C", "4e", 0.1135, 0.139, 0.4274], ["C", "4e", 0.1722, 0.6257, 0.8501], ["C", "4e", 0.1818, 0.0498, 0.3515], ["C", "4e", 0.2344, 0.7187, 0.7784], ["C", "4e", 0.2506, 0.1335, 0.2783], ["C", "4e", 0.3082, 0.6401, 0.7021], ["C", "4e", 0.311, 0.0351, 0.2045], ["H", "4e", 0.1137, 0.6863, 0.9058], ["H", "4e", 0.2568, 0.2668, 0.2762], ["O", "4e", 0.149, 0.5397, 0.3365], ["O", "4e", 0.2888, 0.5271, 0.2192], ["O", "4e", 0.4106, 0.2141, 0.0855], ["O", "4e", 0.4227, 0.567, 0.5746], ["N", "4e", 0.0532, 0.2086, 0.4864], ["N", "4e", 0.2229, 0.6044, 0.2786], ["N", "4e", 0.3756, 0.7003, 0.6253], ["N", "4e", 0.3808, 0.0832, 0.123]], "relaxed_in": "r²SCAN+rVV10", "before_relaxation": {"source": "a measured one from the Crystallography Open Database", "space_group": "P2_1/c", "cell": {"a": 9.863, "b": 8.192, "c": 10.8, "beta": 111.48}, "sites": [["C", "4e", 0.116, 0.1423, 0.4281], ["C", "4e", 0.1749, 0.6202, 0.8509], ["C", "4e", 0.185, 0.054, 0.3526], ["C", "4e", 0.2337, 0.7107, 0.7798], ["C", "4e", 0.253, 0.1347, 0.2817], ["C", "4e", 0.3068, 0.6341, 0.7037], ["C", "4e", 0.3123, 0.0375, 0.2077], ["H", "4e", 0.1267, 0.6716, 0.8998], ["H", "4e", 0.2596, 0.248, 0.2824], ["O", "4e", 0.1481, 0.5504, 0.336], ["O", "4e", 0.2845, 0.5358, 0.2201], ["O", "4e", 0.4139, 0.2148, 0.0928], ["O", "4e", 0.4196, 0.5624, 0.5775], ["N", "4e", 0.0565, 0.2101, 0.4844], ["N", "4e", 0.2211, 0.612, 0.2792], ["N", "4e", 0.3712, 0.6956, 0.6264], ["N", "4e", 0.3812, 0.0843, 0.1281]]}}, "measured": ["Measured at an unlisted temperature: a = 9.863 Å, b = 8.192 Å, c = 10.800 Å and β = 111.48° (Berionni et al., Physical chemistry chemical physics : PCCP, 2011; COD 7205532). The relaxed volume is 5.8% smaller. In the measured cell, the relaxed fractional coordinates put every atom but H within 0.09 Å of its measured place, and every H within 0.21 Å. A measured place of H is often rough, above all where it was found with X-rays, which hardly see H and put it too near the atom that it is bonded to. One C atom's nearest N in the measured crystal lies at 1.13 Å, and in the relaxed one those two lie 1.16 Å apart. Either the calculation or the measurement may be at fault, since published coordinates are often much less sure than the cell."], "notes_on_the_results": {"notes": ["DFT reaches this structure both by itself and after a learned potential has taken the relaxation's first steps. No distortion of lower symmetry was looked for, except any that an order of spins or orbitals brings, so the crystal may be unstable against one.", "Its volume ends 6% smaller than in the measured structure from which it began. The calculation leaves out thermal and zero-point expansion.", "The strongest bonds, judged by their lengths, form separate C₇H₂O₄N₄ groups, and the shortest contact between those is H–O at 2.25 Å. Between atoms other than H it is O–O at 2.79 Å.", "No moments survive from a start with parallel spins.", "The band gap is indirect, from a point near k = (0, 0.33, 0) to Γ. At their nearest, the two edges' k-points lie 0.25 Å⁻¹ apart. The least direct gap lies at a point near k = (0, 0.21, 0). Here k is in the reciprocal axes of the conventional cell.", "In our tests on crystals of molecules, so narrow a gap in r²SCAN+rVV10 was typically 25 to 40% narrower than HSE06's, which may itself be too narrow."]}, "run_times": {"relaxation_and_ground_state": ["The learned potential PET-MAD, first guess at the structure, which DFT may not use (68 atoms): 26 s on 4 vCPUs (Intel Xeon).", "r²SCAN+rVV10 single point, 2 runs (68 atoms, 18 k-points, spin-polarised): 20 s each on 16 vCPUs (Intel Xeon).", "r²SCAN+rVV10 relaxation, 3 runs (68 atoms): from 20 s (8 k-points, 12 steps) to 73 s (60 k-points, 2 steps) on 16 vCPUs (Intel Xeon), summing to 2.6 min.", "r²SCAN+rVV10 single point with band energies, 3 runs (68 atoms, 18 k-points): from 14 s (bands at 16 k-points) to 33 s (bands at 60 k-points) on 16 vCPUs (Intel Xeon), summing to 66 s.", "Together these used 71 vCPU-minutes."]}}